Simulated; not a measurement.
{"formula": "AgGaTeSe", "space_group": "Cc", "property": "a calculation that gave no result", "of": {"calculation": "a switching path"}, "method": {"name": "a switching path, for the crystal as relaxed in r²SCAN+rVV10", "program": "The DFT code for the ground state"}, "notes": ["The remaining notes are on the crystal's structure and ground state.", "r²SCAN+rVV10 puts Cu's and Ag's filled d levels too high, so such a compound's gap is typically 0.6 to 1.1 eV too narrow, and can close."], "structure": {"cell": {"a": 8.706, "b": 8.704, "c": 7.113, "beta": 126.12}, "sites": [["Ag", "4a", 0, 0.135, 0], ["Ga", "4a", 0.0229, 0.3848, 0.4991], ["Te", "4a", 0.152, 0.1351, 0.7505], ["Se", "4a", 0.1268, 0.3899, 0.2485]], "relaxed_in": "r²SCAN+rVV10", "starting_structure": "a calculated one from the Open Quantum Materials Database"}, "ground_state": {"method": "r²SCAN+rVV10", "program": "dft", "energy_above_hull_meV_per_atom": 12, "magnetic_order": "none"}, "notes_on_the_results": {"notes": ["The polarisation would be the change from a reference, a non-polar structure halfway to the reversed crystal, and each one that DFT was given couldn't be relaxed, or changed too far as it relaxed. The search found only far references, which take a large shear, or a shift of over 1.2 Å for some atom or 0.56 Å as a root mean square. A real crystal may well not switch by so long a route. Of five far references that were found, DFT was given only the nearest two."]}, "run_times": {"this_calculation": ["The learned potential PET-OMat, screening of polarisation-switching paths (8 atoms, 5 paths): 22 s on 4 vCPUs (Intel Xeon).", "r²SCAN+rVV10 relaxation, 6 runs (8 atoms): from 15 s (200 k-points, 7 steps) to 68 s (240 k-points, 21 steps) on 16 vCPUs (AMD EPYC), summing to 4.1 min.", "r²SCAN+rVV10 single point (8 atoms, 600 k-points): 10 s on 16 vCPUs (AMD EPYC).", "Together these used 69 vCPU-minutes."]}}